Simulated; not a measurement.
{"formula": "C12H16INO2S", "space_group": "P2_1", "property": "effective masses", "method": {"name": "r²SCAN+rVV10 without spin–orbit coupling or phonons, as the bare bands' conductivity masses, averaged over each edge's carriers at 300 K", "program": "The DFT code and BoltzTraP2 26.3.1"}, "notes": ["A carrier's mass is the harmonic mean over directions.", "The distance to the next band is the least at one k-point, among the states within 0.1 eV of the edge.", "A density-of-states mass gives the effective density of states at 300 K, and can lie under the conductivity mass where a band isn't parabolic.", "Spin–orbit coupling on its heavy atoms can change the masses markedly.", "Values are capped at 50 mₑ. A heavier mass is only rough, and the interpolation's noise can make it far too light.", "Coordinates of k are in the reciprocal axes of the conventional cell.", "The remaining notes are on the crystal's structure and ground state.", "In a crystal of molecules, the gap in r²SCAN+rVV10 was typically 35 to 45% narrower than by G₀W₀ in our tests.", "With spin–orbit coupling a gap in r²SCAN+rVV10 is usually too narrow, so it needn't be nearer the real one than the gap without."], "values": {"electron_mass_mₑ": 3.5, "electron_masses_by_direction_mₑ": {"along a": 2.1, "along b": 2.7, "normal to the ab plane": "over 50"}, "electron_density_of_states_mass_mₑ": 3.8, "effective_density_of_conduction_states_at_300_K_per_cm3": 1.9e+20, "conduction_bottom_at": "zone-boundary point k = (0.5, 0, 0)", "distance_to_the_next_conduction_band_eV": 0.15, "hole_mass_mₑ": 17, "hole_masses_by_direction_mₑ": {"at 2° from [101]": 9.9, "along b": 18, "at 28° from a": "over 50"}, "hole_density_of_states_mass_mₑ": 12, "effective_density_of_valence_states_at_300_K_per_cm3": 1e+21, "valence_top_at": "zone-boundary point k = (0, 0, 0.5)", "distance_to_the_next_valence_band_eV": 0.0}, "structure": {"cell": {"a": 7.316, "b": 7.487, "c": 11.908, "beta": 93.16}, "sites": [["C", "2a", -0.0106, 0, 0.4781], ["C", "2a", 0.0883, 0.8434, 0.2785], ["C", "2a", 0.0935, 0.389, 0.7071], ["C", "2a", 0.1442, 0.4639, 0.606], ["C", "2a", 0.1729, 0.958, 0.4644], ["C", "2a", 0.1657, 0.6242, 0.9531], ["C", "2a", 0.2193, 0.8756, 0.3649], ["C", "2a", 0.2451, 0.8086, 0.9764], ["C", "2a", 0.3159, 0.8614, 0.8628], ["C", "2a", 0.318, 1.0044, 0.5529], ["C", "2a", 0.3991, 0.6891, 0.8188], ["C", "2a", 0.3971, 0.1696, 0.1525], ["H", "2a", 0.0491, 0.5625, 0.4445], ["H", "2a", 0.0309, 0.6341, 0.9083], ["H", "2a", 0.1256, 0.7807, 0.201], ["H", "2a", 0.1427, 0.9016, 1.0045], ["H", "2a", 0.1547, 0.542, 0.0279], ["H", "2a", 0.2005, 0.9031, 0.8069], ["H", "2a", 0.2869, 0.4914, 0.5925], ["H", "2a", 0.2642, 1.0149, 0.6362], ["H", "2a", 0.3601, 0.838, 0.3532], ["H", "2a", 0.3571, 0.8, 0.0409], ["H", "2a", 0.378, 0.1347, 0.5347], ["H", "2a", 0.3477, 0.038, 0.1739], ["H", "2a", 0.3721, 0.6757, 0.728], ["H", "2a", 0.3587, 0.2023, 0.0652], ["H", "2a", 0.4147, 0.9704, 0.8674], ["H", "2a", 0.4293, 0.9071, 0.5563], ["O", "2a", 0.1741, 0.246, 0.9015], ["O", "2a", 0.4251, 0.2981, 0.7709], ["N", "2a", 0.302, 0.5465, 0.8797], ["S", "2a", 0.258, 0.3548, 0.8189], ["I", "2a", 0.2426, 0.3512, 0.2529]], "relaxed_in": "r²SCAN+rVV10", "starting_structure": "a measured one from the Crystallography Open Database"}, "ground_state": {"method": "r²SCAN+rVV10", "program": "dft", "energy_above_hull_meV_per_atom": 197, "magnetic_order": "none"}, "notes_on_the_results": {"notes": ["Electrons, whose edge lies at the zone-boundary point k = (0.5, 0, 0): 2.08 mₑ along a, 2.69 along b and 2000 normal to the ab plane, with a harmonic mean of 3.51. Their density-of-states mass, with all bands and valleys, is 3.84 mₑ. At the edge's own wavevector, the next band lies 0.34 eV higher. Among the states within 0.1 eV of the edge, that vertical distance falls to about 0.15 eV.", "Holes, whose edge lies at the zone-boundary point k = (0, 0, 0.5): 9.95 mₑ at 2° from [101], 18.0 along b and 51 at 28° from a, with a harmonic mean of 17.1. Their density-of-states mass, with all bands and valleys, is 11.8 mₑ. At the edge's own wavevector, the next band lies 0.13 eV lower. Among the states within 0.1 eV of the edge, that vertical distance falls to zero.", "The remaining notes are on the crystal's structure and ground state.", "Its volume ends 8% smaller than in the measured structure from which it began. The calculation leaves out thermal and zero-point expansion."], "on_the_method": {"known_error": "We have no test on crystals of molecules or on bands as narrow as its electrons' and holes', whose masses depend strongly on the functional, and whose real carriers often hop as small polarons."}}, "run_times": {"this_property": ["r²SCAN+rVV10 single point with band energies, 6 runs (66 atoms, 18 k-points): from 14 s (bands at 1 k-point) to 3.7 min (bands at 320 k-points) on 16 vCPUs (Intel Xeon), summing to 9.7 min.", "BoltzTraP2, band interpolation and Boltzmann transport (66 atoms, 10 bands, 327 irreducible k-points): 5 s on 4 vCPUs (AMD EPYC).", "Together these used 2.6 vCPU-hours."]}}